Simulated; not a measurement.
{"formula": "Ac2IrBr", "space_group": "R-3m", "property": "electric field gradients and quadrupole couplings", "method": {"name": "r²SCAN+rVV10", "program": "dft", "known_error": "These runs use's own PAW data, which differ from the ground state's."}, "notes": ["The gradients are for atoms at rest. Vzz is the tensor's principal value of largest size. A coupling is the size of eQVzz/h, for the isotope's tabulated quadrupole moment Q (Stone, IAEA, INDC(NDS)-0833, 2021).", "Spin–orbit coupling is left out, which can move the gradients at and beside Ir. In our tests it moved some heavy elements' by next to nothing, and Bi's in Bi₂Se₃ by over half.", "We haven't compared a gradient at Ac with measurement, so the known error doesn't cover it."], "caution": "Some of these results are doubtful; see the notes after them.", "values": {"sites": {"Ac": {"Vzz_1e21_V_per_m2": -1.31, "asymmetry": 0.0}, "Ir": {"Vzz_1e21_V_per_m2": -11.9, "asymmetry": 0.0, "Vzz_axis": "along c", "isotope": "191Ir", "quadrupole_coupling_size_MHz": 234, "highest_NQR_line_MHz": 117}, "Br": {"Vzz_1e21_V_per_m2": 1.94, "asymmetry": 0.0, "isotope": "79Br", "quadrupole_coupling_size_MHz": 14.5, "highest_NQR_line_MHz": 7.24}}}, "structure": {"cell": {"a": 4.321, "c": 24.405}, "sites": [["Ac", "6c", 0, 0, 0.2679], ["Ir", "3a", 0, 0, 0], ["Br", "3b", 0, 0, 0.5]], "relaxed_in": "r²SCAN+rVV10", "starting_structure": "a calculated one from the Alexandria database"}, "ground_state": {"method": "r²SCAN+rVV10", "program": "dft", "energy_above_hull_meV_per_atom": 0, "magnetic_order": "none"}, "notes_on_the_results": {"notes": ["By Löwdin's projections in the DFT code, Ir's d orbitals hold 8.09 electrons, and dxy + dx²−y² − (dxz + dyz)/2 − dz² is −0.01, with z along the axis of Vzz. These counts move charge from anions to cations, so they compare only between sites with like neighbours, and to about 0.03 electron. A positive imbalance makes Vzz more positive, but uneven p orbitals, which aren't counted, often outweigh it.", "The gradient at Ir is less sure than the known error says.", "At Ac and Br, a coarser mesh of k-points may change the gradient by up to a quarter, or by 0.04 × 10²¹ V/m² where it is small."]}, "run_times": {"this_property": ["r²SCAN+rVV10 single point with electric field gradients (4 atoms, 8,788 k-points): 84 s on 4 vCPUs (Intel Xeon).", "r²SCAN+rVV10 single point with electric field gradients on a coarser k-mesh as a check (4 atoms, 3,200 k-points): 23 s on 4 vCPUs (Intel Xeon).", "r²SCAN+rVV10 single point (4 atoms, 2,025 k-points): 68 s on 4 vCPUs (Intel Xeon).", "Together these used 12 vCPU-minutes."]}}